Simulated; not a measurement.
{"material": "amorphous Be₀.₅Zr₀.₅O₁.₀₉N₀.₂₇ on monolayer WS₂", "family": "amorphous insulators on monolayer channels", "design": {"channel": "WS2", "host": "Zr", "guest": "Be", "share": 0.5, "nitrogen": 0.2}, "what": "one periodic stack of amorphous Be₀.₅Zr₀.₅O₁.₀₉N₀.₂₇ and monolayer WS₂, with two interfaces", "formula": "Be28W12Zr28H8N16O64S24", "method": "A stack is periodic, with one perfect trigonal prismatic sheet of 12 formula units between the two faces of a film of the insulator. The film was melted and quenched alone by the learned potential PET-MAD, with every mass set to 25 u, and four hydrogens on each face, which extra anions balance (two H₂O in an oxide). Restraints kept it within 21 Å, the anions apart, and each hydrogen on an anion near its face. That potential, with D3's dispersion, laid the sheet on the film and set the stack's height. Then r²SCAN+rVV10 relaxed its atoms for up to about eight steps at Γ, and r²SCAN at one other k-point lined up the sheet and the film's middle by the potentials at their atoms. The insulator's edges are medians over 6 cells of the glass alone, which PET-MAD quenched and r²SCAN relaxed. They are from PBE0 with 1/ε∞ of exact exchange, in one snapshot of PET-MAD's zero-point and 300 K vibrations. The sheet is cut from the 2H crystal, as r²SCAN+rVV10 relaxes that. Its edges are the free sheet's in HSE06, each moved as spin–orbit coupling moves r²SCAN's. The code is our DFT code, but for the crystal, the spin–orbit shifts and the glass's ε∞, which are VASP's.", "check_against_measurements": {"summary": "This method failed its check, against 20 barriers for holes by photoemission on MoS₂ and WS₂ of one or more layers. A change of insulator was 1.31 eV off (root mean square), where 0.5 was allowed and predicting no change gives 1.28. The values were 1.0 eV off, and the worst, one each of TiO₂ and ZnO, 2.5 eV. Three changes of channel on silica were 0.95 eV off, against 0.57. Six conduction edges by internal photoemission were from 0.4 eV too low to 1.4 eV too high. These figures are from before hydrogen was tethered to the anions in the melt. The channel's gap, which the barrier for electrons subtracts, is unchecked, as are the density, the permittivity and the bonds.", "properties": {}}, "caveats": ["The barriers rest on the dipoles of the film's faces, which the potential and the assumed amount of hydrogen set, and the standard errors leave that out. The potential feels no long-range field, and nothing keeps a film unpolarised. So a stack's barriers are for the film's middle, between faces whose own can differ by 2 eV. An insulator that is grown on a sheet may meet it quite differently, and its screening of the sheet's gap isn't included.", "A stack has a gap if r²SCAN gives it over 0.3 eV at its one k-point. The others are averaged in, and the mean is unsound if they are the majority.", "By our own rule, a cell is partly crystallised if its cations' strongest Bragg peak is over half a perfect crystal's. Glassy ones have 0.15 to 0.4 of it, and some lie between.", "The hybrid's gaps of these glasses can miss those of real films by about 2 eV either way. Silica's is 9.9 eV against a measured 8.9 (Afanas'ev and Stesmans, 2000).", "The quick quench leaves defects in some films, such as molecules of water, or silicon with under four anions."], "against_photoemission": "This very pair wasn't compared. In the check's ZrO₂ on monolayer WS₂, the barrier for holes is 0.57 eV below one group's measured value. Nitrogen moves the valence edge, and this design may miss by another amount.", "this_stack": {"electron_barrier_ev": 2.141, "hole_barrier_ev": 0.387, "r2scan_gap_at_one_k_point_ev": 1.734}, "mean_of_all_stacks": {"electron_barrier_ev": 1.713, "hole_barrier_ev": 0.813, "percent_with_a_gap": 100.0}, "partly_crystallised": false, "strongest_bragg_peak_of_the_cations": 0.185, "closest_pair_across_without_hydrogen": {"atoms": "S–O", "angstrom": 2.81}, "hydrogens_on_no_anion": 0, "oxygens_with_two_or_more_hydrogens": 0, "quench_ps": 15.0, "structure_from_learned_potential": {"lattice_angstrom": [[10.97, 0.0, 0.0], [-5.485, 9.5, 0.0], [0.0, 0.0, 24.923]], "sites_fractional": [["W", 0.1751, 0.673, 0.0574], ["S", 0.8425, 0.341, 0.9945], ["S", 0.842, 0.3407, 0.1199], ["W", 0.3416, 0.0065, 0.0574], ["S", 0.0087, 0.6732, 0.9948], ["S", 0.0087, 0.6732, 0.1203], ["W", 0.1752, 0.1732, 0.0572], ["S", 0.8418, 0.8411, 0.9969], ["S", 0.8438, 0.8405, 0.1193], ["W", 0.3416, 0.5063, 0.0569], ["S", 0.0086, 0.1733, 0.9945], ["S", 0.009, 0.1741, 0.1203], ["W", 0.5083, 0.8397, 0.057], ["S", 0.1751, 0.5068, 0.9943], ["S", 0.1755, 0.5067, 0.1199], ["W", 0.5083, 0.3402, 0.0573], ["S", 0.1747, 0.0059, 0.9946], ["S", 0.1753, 0.0068, 0.1202], ["W", 0.6739, 0.6722, 0.0577], ["S", 0.342, 0.3396, 0.9941], ["S", 0.3418, 0.3404, 0.1198], ["W", 0.8421, 0.009, 0.0576], ["S", 0.5094, 0.6733, 0.9943], ["S", 0.5074, 0.6729, 0.1197], ["W", 0.6753, 0.1742, 0.057], ["S", 0.3414, 0.8397, 0.9946], ["S", 0.342, 0.84, 0.1199], ["W", 0.8423, 0.5072, 0.0574], ["S", 0.5082, 0.1734, 0.9946], ["S", 0.5085, 0.1738, 0.1199], ["W", 0.0105, 0.8398, 0.0575], ["S", 0.6758, 0.5072, 0.9949], ["S", 0.6754, 0.5068, 0.1201], ["W", 0.0088, 0.34, 0.0573], ["S", 0.6754, 0.007, 0.9945], ["S", 0.6741, 0.0083, 0.1191], ["O", 0.2698, 0.2389, 0.8595], ["O", 0.3769, 0.5387, 0.8517], ["O", 0.8548, 0.2804, 0.7458], ["O", 0.8946, 0.7463, 0.3669], ["O", 0.4441, 0.3327, 0.5522], ["Be", 0.4175, 0.9953, 0.5481], ["N", 0.6151, 0.0902, 0.6757], ["O", 0.2606, 0.0872, 0.308], ["N", 0.3986, 0.2935, 0.7495], ["O", 0.7946, 0.1914, 0.3376], ["Be", 0.7937, 0.6944, 0.3154], ["Be", 0.7731, 0.1692, 0.7003], ["Be", 0.7379, 0.0672, 0.4465], ["Zr", 0.1792, 0.9442, 0.6487], ["Be", 0.2669, 0.3803, 0.8481], ["Zr", 0.2361, 0.1033, 0.7876], ["O", 0.6385, 0.6066, 0.8192], ["Be", 0.641, 0.1352, 0.3118], ["N", 0.6849, 0.7771, 0.3426], ["Zr", 0.5686, 0.5023, 0.7482], ["N", 0.8272, 0.4815, 0.5474], ["O", 0.813, 0.2264, 0.4507], ["Zr", 0.8355, 0.6798, 0.6559], ["O", 0.7026, 0.9396, 0.5582], ["N", 0.3224, 0.181, 0.6475], ["O", 0.5812, 0.307, 0.4496], ["Zr", 0.9975, 0.6474, 0.3979], ["Be", 0.2821, 0.2588, 0.7013], ["Be", 0.4551, 0.2736, 0.6064], ["N", 0.9304, 0.5471, 0.6675], ["Zr", 0.6168, 0.7343, 0.5826], ["Zr", 0.2792, 0.5977, 0.7869], ["Zr", 0.2702, 0.6932, 0.3185], ["O", 0.216, 0.3267, 0.5883], ["O", 0.0059, 0.4971, 0.4556], ["O", 0.4408, 0.6145, 0.7435], ["O", 0.9961, 0.8475, 0.6993], ["O", 0.5513, 0.2115, 0.3162], ["O", 0.8966, 0.8549, 0.4839], ["Zr", 0.0539, 0.2952, 0.7386], ["Be", 0.5418, 0.7135, 0.6971], ["O", 0.5781, 0.1039, 0.5581], ["Zr", 0.0652, 0.9033, 0.3159], ["Be", 0.1184, 0.6043, 0.6823], ["N", 0.8082, 0.4343, 0.3855], ["O", 0.8613, 0.7228, 0.892], ["Zr", 0.9536, 0.7026, 0.5247], ["O", 0.0795, 0.2726, 0.4108], ["N", 0.7023, 0.8569, 0.2237], ["Be", 0.5321, 0.6427, 0.8429], ["Be", 0.6795, 0.8609, 0.7839], ["N", 0.1621, 0.5293, 0.6324], ["O", 0.3166, 0.5264, 0.3443], ["Be", 0.4134, 0.5994, 0.5015], ["O", 0.4182, 0.3526, 0.2853], ["O", 0.6124, 0.6209, 0.677], ["O", 0.2275, 0.763, 0.2503], ["O", 0.9374, 0.0133, 0.2861], ["Be", 0.4119, 0.2036, 0.2955], ["N", 0.2807, 0.7787, 0.7926], ["O", 0.6739, 0.5381, 0.308], ["Zr", 0.9621, 0.4546, 0.6003], ["O", 0.9832, 0.6258, 0.8066], ["O", 0.1781, 0.0635, 0.4918], ["O", 0.1449, 0.7897, 0.3441], ["O", 0.5923, 0.9719, 0.4657], ["Be", 0.5691, 0.8522, 0.2601], ["Zr", 0.9422, 0.3433, 0.3851], ["Zr", 0.2912, 0.4107, 0.411], ["O", 0.8113, 0.9921, 0.4165], ["Zr", 0.8883, 0.0797, 0.593], ["N", 0.2269, 0.7798, 0.6769], ["Be", 0.8537, 0.8823, 0.2493], ["O", 0.315, 0.0131, 0.7312], ["O", 0.7962, 0.6247, 0.7409], ["O", 0.4448, 0.7076, 0.2716], ["Zr", 0.7828, 0.9908, 0.3336], ["O", 0.8337, 0.8936, 0.7879], ["Be", 0.2874, 0.8556, 0.7352], ["Be", 0.5841, 0.9313, 0.6795], ["N", 0.0998, 0.1245, 0.7438], ["O", 0.0558, 0.0609, 0.6243], ["O", 0.9711, 0.1422, 0.5217], ["O", 0.2883, 0.9336, 0.5868], ["O", 0.5015, 0.7862, 0.6452], ["O", 0.5432, 0.5351, 0.3965], ["O", 0.1026, 0.5146, 0.7365], ["O", 0.8382, 0.2415, 0.6012], ["O", 0.4294, 0.8475, 0.5396], ["O", 0.2246, 0.363, 0.6898], ["Zr", 0.296, 0.7341, 0.6056], ["O", 0.3735, 0.0215, 0.4842], ["O", 0.7128, 0.6131, 0.5827], ["Zr", 0.8794, 0.4819, 0.745], ["Zr", 0.724, 0.7322, 0.431], ["Be", 0.2345, 0.1299, 0.366], ["O", 0.0812, 0.5346, 0.3522], ["O", 0.5839, 0.6986, 0.4902], ["Zr", 0.3869, 0.2283, 0.48], ["O", 0.5782, 0.8058, 0.834], ["Be", 0.5942, 0.9777, 0.5318], ["Be", 0.2167, 0.4214, 0.6342], ["O", 0.4125, 0.5839, 0.5668], ["Be", 0.1417, 0.6134, 0.488], ["Be", 0.35, 0.4134, 0.5533], ["N", 0.3433, 0.259, 0.4008], ["N", 0.1311, 0.3697, 0.8165], ["Be", 0.6867, 0.4516, 0.5831], ["Be", 0.2088, 0.9412, 0.4806], ["Zr", 0.3858, 0.843, 0.4525], ["O", 0.615, 0.9903, 0.29], ["Zr", 0.9042, 0.9641, 0.7102], ["N", 0.6121, 0.3204, 0.6269], ["Zr", 0.7805, 0.3865, 0.4735], ["O", 0.3962, 0.8221, 0.375], ["O", 0.6507, 0.8788, 0.7251], ["O", 0.1017, 0.8933, 0.816], ["Be", 0.1349, 0.7678, 0.8102], ["Zr", 0.5111, 0.2057, 0.6975], ["Be", 0.1985, 0.1932, 0.6148], ["O", 0.8126, 0.606, 0.4577], ["O", 0.3435, 0.4201, 0.4879], ["O", 0.8945, 0.1352, 0.6832], ["O", 0.8971, 0.7755, 0.2651], ["Be", 0.6557, 0.185, 0.6112], ["N", 0.1329, 0.7759, 0.4644], ["Zr", 0.6102, 0.3861, 0.3683], ["O", 0.0837, 0.0196, 0.3828], ["Zr", 0.5174, 0.5934, 0.3163], ["O", 0.2967, 0.6288, 0.47], ["O", 0.9979, 0.7891, 0.5984], ["O", 0.6612, 0.3636, 0.7449], ["O", 0.1074, 0.631, 0.549], ["Zr", 0.8793, 0.7417, 0.8157], ["Zr", 0.0075, 0.0605, 0.4584], ["O", 0.798, 0.8643, 0.637], ["H", 0.3188, 0.3198, 0.2825], ["H", 0.2649, 0.7642, 0.2152], ["H", 0.7279, 0.9352, 0.1962], ["H", 0.6601, 0.7677, 0.2011], ["H", 0.0528, 0.3601, 0.8415], ["H", 0.5064, 0.8323, 0.8367], ["H", 0.3131, 0.2351, 0.8927], ["H", 0.8324, 0.7531, 0.9233]]}, "structure_after_r2scan": {"lattice_angstrom": [[10.97, 0.0, 0.0], [-5.485, 9.5, 0.0], [0.0, 0.0, 24.923]], "sites_fractional": [["W", 0.195, 0.7056, 0.049], ["S", 0.862, 0.3729, 0.9862], ["S", 0.8622, 0.3728, 0.1122], ["W", 0.362, 0.039, 0.0492], ["S", 0.0288, 0.7055, 0.9859], ["S", 0.0291, 0.7062, 0.1123], ["W", 0.195, 0.2054, 0.0493], ["S", 0.8624, 0.8743, 0.9866], ["S", 0.8639, 0.8728, 0.1118], ["W", 0.3612, 0.5386, 0.0487], ["S", 0.0287, 0.2058, 0.9861], ["S", 0.0289, 0.2063, 0.1123], ["W", 0.5285, 0.8725, 0.0487], ["S", 0.1947, 0.5389, 0.9858], ["S", 0.1954, 0.5392, 0.112], ["W", 0.5279, 0.3718, 0.05], ["S", 0.1957, 0.0392, 0.986], ["S", 0.1952, 0.0386, 0.1121], ["W", 0.6957, 0.7061, 0.0492], ["S", 0.3621, 0.3719, 0.9865], ["S", 0.3609, 0.3725, 0.1124], ["W", 0.8623, 0.0398, 0.0494], ["S", 0.5289, 0.7055, 0.9857], ["S", 0.527, 0.7048, 0.1112], ["W", 0.6952, 0.2065, 0.0491], ["S", 0.3617, 0.8724, 0.9859], ["S", 0.3622, 0.8721, 0.112], ["W", 0.8625, 0.5397, 0.0493], ["S", 0.5282, 0.2062, 0.9864], ["S", 0.5284, 0.2051, 0.1126], ["W", 0.0291, 0.8722, 0.0487], ["S", 0.6935, 0.537, 0.9874], ["S", 0.6957, 0.5397, 0.1126], ["W", 0.0286, 0.3726, 0.0491], ["S", 0.6959, 0.0399, 0.9861], ["S", 0.6946, 0.0396, 0.1117], ["O", 0.2684, 0.2351, 0.8616], ["O", 0.3711, 0.5332, 0.8551], ["O", 0.8507, 0.2727, 0.7476], ["O", 0.8895, 0.7384, 0.3692], ["O", 0.4411, 0.3243, 0.5549], ["Be", 0.4119, 0.9875, 0.5503], ["N", 0.6108, 0.0817, 0.6781], ["O", 0.2532, 0.0793, 0.3103], ["N", 0.3937, 0.2871, 0.7522], ["O", 0.7865, 0.1835, 0.3404], ["Be", 0.7892, 0.6886, 0.3172], ["Be", 0.7685, 0.1607, 0.7029], ["Be", 0.7345, 0.0615, 0.4496], ["Zr", 0.1746, 0.9362, 0.6513], ["Be", 0.2621, 0.3747, 0.8506], ["Zr", 0.2312, 0.098, 0.7895], ["O", 0.6328, 0.5984, 0.8235], ["Be", 0.6339, 0.1247, 0.314], ["N", 0.6818, 0.7708, 0.3425], ["Zr", 0.5647, 0.494, 0.7517], ["N", 0.8219, 0.4748, 0.5499], ["O", 0.8086, 0.2209, 0.4536], ["Zr", 0.8304, 0.6705, 0.6586], ["O", 0.6972, 0.9322, 0.5607], ["N", 0.3175, 0.1723, 0.65], ["O", 0.5763, 0.299, 0.4507], ["Zr", 0.9954, 0.6413, 0.3998], ["Be", 0.2811, 0.2543, 0.7029], ["Be", 0.4505, 0.2646, 0.6092], ["N", 0.9241, 0.5386, 0.6703], ["Zr", 0.6121, 0.7268, 0.5847], ["Zr", 0.2725, 0.5897, 0.789], ["Zr", 0.2661, 0.6832, 0.3207], ["O", 0.2113, 0.3176, 0.5903], ["O", 0.0005, 0.4912, 0.4581], ["O", 0.4376, 0.6078, 0.7475], ["O", 0.99, 0.8386, 0.7022], ["O", 0.5445, 0.201, 0.3182], ["O", 0.8925, 0.8481, 0.4862], ["Zr", 0.0504, 0.2876, 0.7394], ["Be", 0.5371, 0.7044, 0.7], ["O", 0.5721, 0.0948, 0.5609], ["Zr", 0.0577, 0.8962, 0.3185], ["Be", 0.1136, 0.5967, 0.6848], ["N", 0.8048, 0.4291, 0.3873], ["O", 0.847, 0.7175, 0.8949], ["Zr", 0.9499, 0.6966, 0.5273], ["O", 0.0745, 0.2663, 0.4135], ["N", 0.7016, 0.8559, 0.222], ["Be", 0.5249, 0.6375, 0.8436], ["Be", 0.6766, 0.8564, 0.7863], ["N", 0.1561, 0.5209, 0.6347], ["O", 0.3138, 0.519, 0.3462], ["Be", 0.409, 0.5913, 0.5041], ["O", 0.4143, 0.3439, 0.288], ["O", 0.608, 0.6119, 0.6807], ["O", 0.2223, 0.7416, 0.2494], ["O", 0.9306, 0.0079, 0.2887], ["Be", 0.4055, 0.194, 0.2987], ["N", 0.2777, 0.7723, 0.7957], ["O", 0.6715, 0.5319, 0.309], ["Zr", 0.9559, 0.447, 0.6028], ["O", 0.9808, 0.6191, 0.8102], ["O", 0.1751, 0.0574, 0.4938], ["O", 0.1372, 0.7789, 0.3429], ["O", 0.5884, 0.9657, 0.4681], ["Be", 0.5678, 0.8437, 0.2616], ["Zr", 0.9354, 0.3357, 0.3878], ["Zr", 0.2838, 0.4051, 0.4139], ["O", 0.8062, 0.9849, 0.4195], ["Zr", 0.8828, 0.0713, 0.5956], ["N", 0.2216, 0.7724, 0.6795], ["Be", 0.8468, 0.8766, 0.2521], ["O", 0.3091, 0.0054, 0.734], ["O", 0.7925, 0.6167, 0.7448], ["O", 0.4431, 0.6979, 0.2722], ["Zr", 0.7777, 0.9847, 0.337], ["O", 0.8298, 0.8869, 0.7901], ["Be", 0.2823, 0.8488, 0.7378], ["Be", 0.5783, 0.9217, 0.6822], ["N", 0.0934, 0.1167, 0.7457], ["O", 0.0502, 0.0531, 0.6274], ["O", 0.9661, 0.1347, 0.5244], ["O", 0.2818, 0.925, 0.5886], ["O", 0.4955, 0.7761, 0.648], ["O", 0.5424, 0.5288, 0.3979], ["O", 0.0972, 0.5078, 0.7388], ["O", 0.8331, 0.2341, 0.6035], ["O", 0.4246, 0.8388, 0.5418], ["O", 0.2223, 0.3572, 0.6916], ["Zr", 0.2905, 0.7263, 0.608], ["O", 0.3708, 0.0156, 0.4867], ["O", 0.7071, 0.6055, 0.5855], ["Zr", 0.8757, 0.4734, 0.7483], ["Zr", 0.7203, 0.7238, 0.4334], ["Be", 0.2265, 0.1229, 0.3681], ["O", 0.0795, 0.5265, 0.3561], ["O", 0.5788, 0.6906, 0.492], ["Zr", 0.3834, 0.2242, 0.4814], ["O", 0.5737, 0.8015, 0.8356], ["Be", 0.5891, 0.9701, 0.5343], ["Be", 0.2126, 0.414, 0.6356], ["O", 0.4077, 0.5742, 0.5693], ["Be", 0.1367, 0.6064, 0.4902], ["Be", 0.3466, 0.4043, 0.5559], ["N", 0.3355, 0.2529, 0.4024], ["N", 0.1269, 0.361, 0.8182], ["Be", 0.6796, 0.4429, 0.5851], ["Be", 0.2068, 0.9361, 0.483], ["Zr", 0.3815, 0.8357, 0.4553], ["O", 0.6092, 0.9806, 0.2919], ["Zr", 0.8984, 0.9558, 0.712], ["N", 0.6081, 0.3133, 0.6299], ["Zr", 0.775, 0.3815, 0.476], ["O", 0.39, 0.8127, 0.3774], ["O", 0.6467, 0.8705, 0.7272], ["O", 0.0969, 0.8851, 0.8198], ["Be", 0.1314, 0.761, 0.8136], ["Zr", 0.5085, 0.1983, 0.7], ["Be", 0.1933, 0.1848, 0.6175], ["O", 0.8088, 0.5992, 0.4606], ["O", 0.3412, 0.4121, 0.4901], ["O", 0.8888, 0.127, 0.6851], ["O", 0.8921, 0.7705, 0.2668], ["Be", 0.6506, 0.1766, 0.6138], ["N", 0.1316, 0.7706, 0.4662], ["Zr", 0.6073, 0.3794, 0.3691], ["O", 0.0768, 0.0125, 0.3854], ["Zr", 0.5137, 0.5846, 0.3177], ["O", 0.2918, 0.6198, 0.4724], ["O", 0.992, 0.78, 0.6014], ["O", 0.6564, 0.3553, 0.7484], ["O", 0.1022, 0.6235, 0.5512], ["Zr", 0.8785, 0.7373, 0.8165], ["Zr", 0.0034, 0.0539, 0.4612], ["O", 0.7923, 0.8557, 0.6389], ["H", 0.3151, 0.314, 0.2869], ["H", 0.2679, 0.7336, 0.2178], ["H", 0.7298, 0.9401, 0.1973], ["H", 0.6619, 0.7708, 0.1971], ["H", 0.0439, 0.3417, 0.8423], ["H", 0.4986, 0.8245, 0.8353], ["H", 0.3343, 0.2429, 0.8888], ["H", 0.7492, 0.6549, 0.9032]]}, "definitions": "The barrier for holes is the channel's valence edge less the insulator's, and that for electrons is the insulator's conduction edge less the channel's. By our own rule, the glass's valence edge passes over one filled level for every 20 anions, which in oxides usually puts it 0.2 to 0.7 eV under the highest, and with nitrogen can put it further. Its conduction edge passes over up to as many empty levels that are spread over fewer than ten atoms.", "run_times": ["r²SCAN and HSE06 on the channel in our DFT code, 2 runs (3 to 12 atoms): 22 to 28 s each on 16 vCPUs (AMD EPYC, Intel Xeon).", "melt, quench and vibrations of the glass with PET-MAD, 6 runs (118 atoms): 1,727 to 2,788 s each on 4 vCPUs (AMD EPYC).", "r²SCAN relaxation of the glass in our DFT code, 6 runs (118 atoms): 115 to 285 s each on 16 vCPUs (AMD EPYC, Intel Xeon).", "levels of the glass in our DFT code, once with HSE06 and twice with dielectric-dependent PBE0, 6 runs (118 atoms): 166 to 316 s each on 16 vCPUs (AMD EPYC, Intel Xeon).", "melt and quench of the film with PET-MAD, 16 runs (144 atoms): 1,504 to 3,617 s each on 4 vCPUs (AMD EPYC, Intel Xeon).", "relaxation of the sheet on the film with PET-MAD and D3, 16 runs (180 atoms): 311 to 709 s each on 4 vCPUs (AMD EPYC, Intel Xeon).", "r²SCAN+rVV10 relaxation of the stack in our DFT code, 16 runs (180 atoms): 58 to 144 s each on 16 vCPUs (AMD EPYC, Intel Xeon)."]}